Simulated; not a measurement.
{"formula": "SiSe2", "space_group": "Ibam", "property": "point defect", "of": {"defect": "interstitial Se"}, "method": {"name": "r²SCAN+rVV10 supercell at one k-point, searched from several starting structures in PBEsol, corrected for its size, and set against HSE06's band edges", "program": "VASP 6.6.1, with our DFT code for the band edges and the permittivity, and pydefect 0.10.1 for the correction", "known_error": "This sort of defect wasn't checked systematically, but donors' levels deeper than 0.1 eV were 0.4 eV from measured ones on average, and anion vacancies' 0.6 eV; formation energies were 0.5 eV off for Schottky and Frenkel pairs, nearly all in halides, and a like calculation of neutral oxygen vacancies was 0.8 eV off."}, "notes": ["Charges from +2 to −2 were calculated, in a supercell of 48 atoms whose images lie 11.7 Å apart. There, at one mean-value k-point, away from Γ, VASP relaxed 21 defect structures with PBEsol, and then, with r²SCAN+rVV10, the best at each charge that the defect held. A relaxation stops, often at its first step in the second functional, once it is predicted to gain under 4 meV more in the first or 8 meV in the second, and that gain is counted. One that runs out of steps may have up to 50 meV left. The size correction (after Kumagai and Oba) uses a static permittivity of 4.3 to 9.2 by axis.", "Each charge's spin was chosen at a k-point that splits degenerate levels, and in PBEsol unless another came close there, so a higher one may be the true one. Only the nearest neighbours are listed, so longer bonds may be left out.", "The remaining notes are on the crystal's structure and ground state.", "A real form can lie above another if it is made at high pressure or temperature. DFT can also misrank two forms, as r²SCAN puts rutile above anatase, and hcp Co above bcc.", "The gap in r²SCAN+rVV10 is typically 20 to 30% too narrow, by our tests."], "caution": "Some of these results are doubtful; see the notes after them.", "values": {"stable_charges": null, "transition_levels": null, "formation_energy_with_fermi_level_at_valence_band_top_eV": null, "formation_energy_with_fermi_level_in_mid_gap_eV": null}, "structure": {"cell": {"a": 5.999, "b": 9.57, "c": 5.849}, "sites": [["Si", "4a", 0, 0, 0.25], ["Se", "8j", 0.2146, 0.1244, 0]], "relaxed_in": "r²SCAN+rVV10", "starting_structure": "a measured one from the Crystallography Open Database"}, "ground_state": {"method": "r²SCAN+rVV10", "program": "our DFT code", "energy_above_hull_meV_per_atom": 15, "magnetic_order": "none"}, "notes_on_the_results": {"notes": ["The band edges are HSE06's, by our DFT code, 2.6 eV apart. Aligned by the mean electrostatic potential, HSE06's valence-band top lies 0.34 eV below r²SCAN+rVV10's, and its conduction-band bottom 0.27 eV above r²SCAN+rVV10's, whose gap is 2.01 eV with the supercell's settings. Unless it is said below, a deep level stays put while those edges move, so its depth changes by that edge's shift.", "The defect's levels aren't settled, since at a charge of 0, −1 and −2 the whole cell rearranged. Started from the same rearrangement, the perfect supercell gains nothing that matters in PBEsol, so the rearrangement is the defect's own, and reaches too far for this cell.", "The study goes on without counting those runs of the defect, so none of the numbers below is settled. That leaves no calculated state at a charge of −1 and −2, though one there may be stable. It may lie far lower, so any formation energy below may be far too high, and any charge beyond those that were calculated is a guess. As the Fermi level rises through the gap, the defect's charge goes from +1 to 0. (+1/0) lies 1.12 eV above the valence-band top and 1.50 eV below the conduction-band bottom.", "At a charge of 0, it has 2 Se at 2.42 to 2.67 Å, and one Se atom has moved 0.7 Å away from it. At a charge of +1, with one unpaired electron and 60% of the atoms' spin on one Se, it has 2 Se at 2.53 to 2.66 Å.", "Formation energy, not settled: 1.91 eV with the Fermi level in mid-gap (0.79 eV at the valence-band top and 1.91 eV at the conduction-band bottom), under the conditions of growth that favour the defect most, with a chemical potential, counted from the element at 0 K, of 0.00 eV for Se, in equilibrium with elemental Se. Under the conditions that favour it least, it costs 0.73 eV more.", "At a charge of +1 the defect can capture an electron from the conduction-band bottom, which frees 1.50 eV. Its luminescence isn't settled, since with the atoms held the charge of 0 came out below its relaxed state, so these numbers are only for information. The relaxation is −0.33 eV within the cell, and −0.27 eV with the correction for its size, which would put the emission's peak at 1.77 eV.", "At a charge of +2, 0, −1 and −2 at least one starting structure didn't settle, or rearranged the whole cell, and is left out.", "These further numbers aren't settled. States at a charge of 0, −1 and −2 aren't counted, since the whole cell rearranged. If they are counted, then by r²SCAN+rVV10's own states, at +2, +1, 0, −1 and −2, the charge is 0 throughout the gap, the uncounted state at a charge of −1 misses being stable by 0.06 eV and the uncounted state at a charge of −2 misses being stable by 0.25 eV. The formation energy in mid-gap is then 0.78 eV, under the conditions of growth that favour the defect most.", "The remaining notes are on the crystal's structure and ground state.", "The crystal lies 15 meV per atom above another structure of this formula, one built by analogy with a form of SiS₂, in space group P2_1/c, whose strongest bonds, judged by their lengths, form layers."]}, "run_times": {"this_property": ["Our DFT code, r²SCAN single point, 2 runs (6 atoms): 4 s (72 k-points) and 8 s (245 k-points) on 4 vCPUs (Intel Xeon 6975P-C).", "Our DFT code, r²SCAN single point with band energies, 3 runs (6 atoms): from 4 s (5×5×5 k-mesh, bands at 4 k-points) to 15 s (72 k-points, bands at 78 k-points) on 4 vCPUs, summing to 25 s.", "Our DFT code, HSE06 single point with band energies (6 atoms, 4×4×4 k-mesh, bands at 2 k-points): 30 s on 16 vCPUs (Intel Xeon).", "Our DFT code, r²SCAN DFPT Γ-point phonons, permittivity and Born charges with their ground state (6 atoms, 5×5×5 k-mesh, further k-points of its own for the field's response): 60 s on 4 vCPUs (Intel Xeon Platinum 8488C).", "pydefect, finite-size charge corrections, 20 runs: 2 s each on 4 vCPUs, summing to 40 s.", "Its runs, timed or not, include those on the perfect crystal, and any on an element, but not those behind its hull of competing phases."]}}